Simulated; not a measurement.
{"formula": "TaCo2Ni", "space_group": "R-3m", "property": "relaxed structure and formation energy", "method": {"name": "r²SCAN", "program": "dft", "known_error": "On magnetic metals in our tests, it missed measured formation enthalpies by 0.08 eV per atom and volumes by 2% on average. Its competing phases and elements may have used any of our builds. Put on one zero, their energies agreed within 0.13 meV per atom in nine of ten, but about one magnetic run in fifty ended in another state."}, "notes": ["A learned potential took the relaxation's first steps, and DFT finished it. No distortion of lower symmetry was looked for, except any that an order of spins or orbitals brings, so the crystal may be unstable against one.", "The values with spin–orbit coupling rest on a further run, with no atom moved and the spins started along c. All the others leave it out.", "The hull is built from a list of measured and predicted phases of these elements, in the same method. Most of those were relaxed by a learned potential and then loosely by DFT, which in a few left the potential's cell as it was.", "In our tests the cohesive energies of 22 transition metals missed by 0.4 eV per atom on average, and a compound carries its elements' errors in proportion.", "The states at the Fermi level are averaged over about 0.1 eV.", "A label such as Ta1 counts that element's sites, in the structure's order.", "The formation energy is relative to bcc Ta, ferromagnetic fcc Co (lower in r²SCAN than its usual form) and ferromagnetic fcc Ni.", "r²SCAN puts the magnetic metals Cr, Fe and Co too low in energy beside many of their compounds, so one that has been made can seem unstable, most of all where that element is among its competing phases. In our tests, the formation energies of CoSb, Co₂P, Zr₂Co, HfCo₂, FeGe, FeSi and Cr₃Si lay about 0.1 to 0.2 eV per atom above measured ones, but those of Pt's alloys with Cr or Fe (CrPt₃, FePt, FePt₃ and Fe₃Pt) lay about as far below.", "r²SCAN can give a metal moments that are too large, or that the real one lacks, and can choose the wrong order."], "caution": "Some of these results are doubtful; see the notes after them.", "values": {"formation_energy_eV_per_atom": -0.186, "energy_above_hull_meV_per_atom": 8, "cohesive_energy_eV_per_atom": 5.7, "band_gap_eV": 0.0, "states_at_fermi_level_per_eV_per_atom": 0.46, "unenhanced_sommerfeld_coefficient_mJ_per_K2_per_mol_of_atoms": 1.09, "density_g_per_cm3": 12.54, "volume_Å3_per_atom": 11.84, "magnetic_order": "ferromagnetic", "kind_of_order_is_decided_in_this_method": false, "net_moment_μB_per_formula_unit": 0.96, "formation_energy_with_spin_orbit_eV_per_atom": -0.191, "band_gap_with_spin_orbit_eV": 0.0, "states_at_fermi_level_with_spin_orbit_per_eV_per_atom": 0.45, "dimensions_of_bonding": 3, "is_polar": false, "nearest_neighbours_Å": {"Co–Co": 2.43, "Co–Ni": 2.51, "Ta–Co": 2.52, "Ta–Ni": 2.57}, "neighbours": {"Ta1": "6 Ni at 2.57 Å and 6 Co at 2.58 Å [cuboctahedron]", "Ta2": "9 Co (3 at 2.52 and 6 at 2.57 Å) and 3 Ni at 2.64 Å [anticuboctahedron]", "Co": "6 Co (2 at 2.43, 2 at 2.53 and 2 at 2.71 Å), 2 Ni at 2.51 Å and 4 Ta (1 at 2.52, 2 at 2.57 and 1 at 2.58 Å) [anticuboctahedron]", "Ni": "4 Co at 2.51 Å, 4 Ni at 2.57 Å and 4 Ta (2 at 2.57 and 2 at 2.64 Å) [cuboctahedron]"}, "shortest_distances_of_other_pairs_Å": {"Ta–Ta": 3.49}, "lowest_mixture_of_other_formulas": [{"formula": "TaCo", "space_group": "Pm-3m", "share_of_atoms": 0.333, "formation_energy_eV_per_atom": -0.207, "structure_is_from": "the Materials Project"}, {"formula": "TaNi3", "space_group": "I4/mmm", "share_of_atoms": 0.333, "formation_energy_eV_per_atom": -0.341, "structure_is_from": "the Materials Project"}, {"formula": "Co", "share_of_atoms": 0.333}], "energy_above_that_mixture_meV_per_atom": -3}, "structure": {"cell": {"a": 5.135, "c": 18.66}, "sites": [["Ta", "3a", 0, 0, 0], ["Ta", "6c", 0, 0, 0.2161], ["Co", "18h", 0.1574, 0.8426, 0.5565], ["Ni", "9e", 0.5, 0, 0]], "relaxed_in": "r²SCAN", "before_relaxation": {"source": "a guess, made by putting other elements into another crystal's structure, and relaxing or resizing it with learned potentials", "space_group": "R-3m", "cell": {"a": 5.132, "c": 18.616}, "sites": [["Ta", "3a", 0, 0, 0], ["Ta", "6c", 0, 0, 0.2163], ["Co", "18h", 0.1579, 0.8421, 0.5567], ["Ni", "9e", 0.5, 0, 0]]}}, "notes_on_the_results": {"notes": ["The crystal lies 8 meV per atom above another structure of this formula, one from our own calculations in space group Cmcm. That structure has a formation energy of −0.194 eV per atom and 11.9 Å³ per atom, and is listed with 8 atoms in its primitive cell. On its own mesh of k-points, that structure's gap is zero in r²SCAN.", "The relaxed crystal is itself among the listed phases, one built by analogy with a form of VCo₂Ni.", "The magnetic order is undecided, since the lowest states are too close to rank with confidence."]}, "run_times": {"relaxation_and_ground_state": ["The learned potential PET-OMat, first guess at the structure, which DFT may not use (12 atoms): 11 s on 4 vCPUs (Intel Xeon).", "r²SCAN single point, 5 runs (12 atoms): from 7 s (245 k-points, light settings) to 14 s (256 k-points, spin-polarised, light settings) on 4 vCPUs (AMD EPYC), summing to 56 s.", "r²SCAN single point, 14 runs (spin-polarised): from 13 s (24 atoms, 121 k-points, light settings) to 49 s (24 atoms, 392 k-points) on 16 vCPUs (AMD EPYC), summing to 5.7 min.", "r²SCAN relaxation, 2 runs (spin-polarised): 14 s (12 atoms, 245 k-points, 6 steps) and 31 s (24 atoms, 169 k-points, 4 steps) on 16 vCPUs (AMD EPYC).", "r²SCAN single point (12 atoms, 245 k-points, spin-polarised, light settings): 4.2 min on 4 vCPUs (AMD EPYC).", "r²SCAN single point (12 atoms, 245 k-points, spin-polarised, light settings): 6.2 min on 16 vCPUs (AMD EPYC).", "r²SCAN single point with band energies (12 atoms, 784 k-points, bands at 165 k-points, spin-polarised): 71 s on 16 vCPUs (AMD EPYC).", "r²SCAN single point with density of states (12 atoms, 196 k-points, 1,568-point k-mesh for the density of states, spin-polarised): 19 s on 16 vCPUs (AMD EPYC).", "r²SCAN+SOC single point with density of states (12 atoms, 196 k-points, 1,568-point k-mesh for the density of states): 51 s on 16 vCPUs (AMD EPYC).", "Together these used 4.4 vCPU-hours."]}}